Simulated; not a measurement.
{"material": "P2₁3 PdGa(110) on P4/mmm TiAlN₂(001) [rock salt (100)]", "family": "joints between two conductors", "design": {"substrate": "TiAlN2", "film": "PdGa", "fit": 1}, "method": "One abrupt interface between two stoichiometric slabs in vacuum, at 0 K, with the film strained to the substrate. Indices are on the axes of each space group's standard setting. Each crystal was relaxed beforehand in r²SCAN+rVV10 in VASP. The learned potential PET-MAD ranked its faces and endings, and with D3 chose the arrangement, and but for magnetic metals and some other magnets set the film's thinning and inner displacements and each slab's far face, which DFT holds as they are. r²SCAN+rVV10 in our DFT code (PAW, 480 eV, dipole correction) relaxed up to 6 Å on each side of the interface, and the same atoms of each slab alone, for up to three pairs of endings. The values are those of the pair with the highest work of separation less the cost of its two cuts, which is the potential's less what the bare slabs gain in DFT.", "check_against_measurements": {"summary": "The works were compared with published values for 30 pairs. The 6 pairs of solid elements, whose values rest on estimated surface energies, were 0.27 J/m² off (root mean square), but the 24 of a metal on a carbide, nitride or boride, mostly measured as liquid drops and then raised by 28% (the median by which the solid metals' calculated surface energies exceed their liquids' measured surface tensions), were 1.3 J/m² too high on average, and their differences hardly beat predicting none (1.15 against 1.26 J/m²). The work functions of 41 faces, nearly all of elements, were 0.31 eV off, and 0.11 eV too low on average. Works between other compounds, and the distance, are unchecked. About a fifth of the library was added after this comparison: most of its magnets, ordered alloys and semimetals, every crystal of over 24 atoms, and those with Pr, Nd or a noble gas.", "properties": {"work of separation": {"bar": "missed, with an error in a change of 1.18 J/m², against a bar of 0.45 and 1.44 for predicting no change", "least_change_taken_as_resolved": "1.45 J/m²"}, "contact potential": {"bar": "missed, with an error in a change of 0.41 eV, against a bar of 0.30 and 0.82 for predicting no change", "least_change_taken_as_resolved": "0.45 eV"}}}, "warnings": ["TiAlN₂ is a small ordered cell, which stands for a crystal whose mixed atoms are usually disordered.", "Nothing tests whether the two crystals would react, or whether this interface could be grown. Other faces, endings or oxygen contents can give very different values."], "caution": "Some of these results are doubtful; see the notes after them.", "substrate": {"formula": "TiAlN2", "space_group": "P4/mmm", "lattice_lengths_A": [2.923, 2.923, 4.207], "face": "(001)", "cells_in_the_ending": 1, "outer_planes_before_relaxing": "TiN, AlN at 2.1 Å", "bare_work_function_eV": 1.68}, "film": {"formula": "PdGa", "space_group": "P2_13", "lattice_lengths_A": [4.889, 4.889, 4.889], "face": "(110)", "cells_in_the_ending": 1, "outer_planes_before_relaxing": "PdGa, Pd₂ at 0.9 Å, PdGa at 1.7 Å, Ga at 2.4 Å", "note": "The lattice lengths are the unstrained crystal's, and the bare levels the strained film's.", "bare_work_function_eV": 4.6}, "fit": "3 cells of PdGa(110) on 12 of TiAlN₂(001), with [1-11] along [100], in 102.6 Å² and 240 atoms; the film is strained by +3.6% and −2.4% in the plane and −0.5% along its normal", "values": {"work_of_separation_J_per_m2": 2.19, "shortest_distance_across_A": 2.15, "contact_potential_eV": 2.92}, "standard_errors": {}, "definitions": {"work_of_separation_J_per_m2": "The energy to part the interface into two relaxed slabs, with the film still strained.", "shortest_distance_across_A": "The shortest distance between an atom of the substrate and one of the film.", "contact_potential_eV": "The film's work function less the substrate's, on the bare faces that join."}, "search": ["the learned potential PET-MAD, with D3's dispersion, relaxed 48 placings of 6 pairs of endings, and has a work of separation of 2.16 J/m² for this one", "TiAlN₂ ends, before relaxing and in one cell of its face, in TiN, AlN at 2.1 Å", "PdGa ends, before relaxing and in one cell of its face, in PdGa, Pd₂ at 0.9 Å, PdGa at 1.7 Å, Ga at 2.4 Å", "TiAlN₂'s indices are on its ordered cell's axes, and its (001) is the (100) face of its parent rock salt", "PdGa is chiral, and the search may have laid it in either hand"], "other_endings": ["in the same DFT with PdGa ending in Ga, PdGa at 0.6 Å, Pd₂ at 1.5 Å, PdGa at 2.4 Å, which ranks 0.32 J/m² behind: contact potential +3.09 eV and work of separation 1.75 J/m² (its joined cell's furthest atom, of Ga, moved 0.56 Å)", "in the same DFT with PdGa ending in Ga, Ga at 0.4 Å, PdGa at 1.1 Å, Pd₂ at 2.0 Å, which ranks 0.36 J/m² behind: contact potential +2.75 eV and work of separation 1.81 J/m² (its joined cell's furthest atom, of Ga, moved 0.97 Å)"], "bonding": "shortest distance across 2.15 Å (Pd–N, the film's atom first); contacts within 1.17 times their covalent radii and 0.7 Å of both atoms' shortest: Pd–N 2.9 per nm² at 2.15–2.25 Å, Pd–Ti 22.4 per nm² at 2.58–3.38 Å, Ga–Ti 8.8 per nm² at 2.66–3.28 Å", "structure": {"cell_A": [[8.77, 0.0, 0.0], [0.0, 11.694, 0.0], [0.0, 0.0, 38.4]], "symbols": "Al N Ti N Al N Ti N Al N Ti N Al N Ti N Al N Ti N Al N Ti N Al N Ti N Al N Ti N Al N Ti N Al N Ti N Al N Ti N Al N Ti N Al N Ti N Al N Ti N Al N Ti N Al N Ti N Al N Ti N Al N Ti N Al N Ti N Al N Ti N Al N Ti N Al N Ti N Al N Ti N Al N Ti N Al N Ti N Al N Ti N Al N Ti N Al N Ti N Al N Ti N Al N Ti N Al N Ti N Al N Ti N Al N Ti N Al N Ti N Al N Ti N Al N Ti N Ga Ga Pd Ga Pd Pd Pd Ga Ga Ga Pd Ga Pd Pd Pd Ga Ga Ga Pd Ga Pd Pd Pd Ga Ga Ga Pd Ga Pd Pd Pd Ga Ga Ga Pd Ga Pd Pd Pd Ga Ga Ga Pd Ga Pd Pd Pd Ga Ga Ga Pd Ga Pd Pd Pd Ga Ga Ga Pd Ga Pd Pd Pd Ga Ga Ga Pd Ga Pd Pd Pd Ga Ga Ga Pd Ga Pd Pd Pd Ga Ga Ga Pd Ga Pd Pd Pd Ga Ga Ga Pd Ga Pd Pd Pd Ga", "substrate_atoms": 144, "positions_from_the_learned_potential_A": [[8.77, 0.0, 6.63], [1.46, 1.46, 6.55], [1.46, 1.46, 8.71], [8.77, 11.69, 8.71], [0.0, 0.0, 10.79], [1.46, 1.46, 10.79], [1.46, 1.46, 12.88], [0.0, 11.69, 12.85], [8.77, 11.69, 14.97], [1.47, 1.46, 14.93], [1.42, 1.49, 17.08], [0.01, 11.69, 16.94], [8.77, 2.93, 6.63], [1.46, 4.39, 6.55], [1.46, 4.38, 8.71], [8.77, 2.92, 8.71], [0.0, 2.92, 10.79], [1.46, 4.39, 10.79], [1.46, 4.39, 12.88], [0.0, 2.92, 12.85], [8.77, 2.91, 14.93], [1.46, 4.4, 14.92], [1.44, 4.42, 17.04], [8.76, 2.92, 16.86], [8.77, 5.85, 6.63], [1.46, 7.31, 6.55], [1.46, 7.31, 8.71], [8.77, 5.85, 8.71], [0.0, 5.85, 10.79], [1.46, 7.31, 10.79], [1.46, 7.31, 12.88], [0.0, 5.85, 12.85], [0.0, 5.87, 14.97], [1.47, 7.31, 14.95], [1.48, 7.29, 17.13], [0.01, 5.85, 16.95], [8.77, 8.77, 6.63], [1.46, 10.23, 6.55], [1.46, 10.23, 8.71], [8.77, 8.77, 8.71], [0.0, 8.77, 10.79], [1.46, 10.23, 10.79], [1.46, 10.23, 12.88], [0.0, 8.77, 12.86], [0.01, 8.76, 14.97], [1.46, 10.23, 14.95], [1.5, 10.23, 17.14], [8.77, 8.75, 16.9], [2.92, 0.0, 6.63], [4.38, 1.46, 6.55], [4.38, 1.46, 8.71], [2.92, 11.69, 8.71], [2.92, 0.0, 10.79], [4.39, 1.46, 10.79], [4.38, 1.46, 12.88], [2.92, 11.69, 12.85], [2.92, 0.0, 14.98], [4.37, 1.46, 14.93], [4.45, 1.48, 17.06], [2.92, 11.69, 16.95], [2.92, 2.93, 6.63], [4.38, 4.39, 6.55], [4.38, 4.38, 8.71], [2.92, 2.92, 8.71], [2.92, 2.92, 10.79], [4.39, 4.39, 10.79], [4.39, 4.39, 12.88], [2.92, 2.92, 12.85], [2.92, 2.93, 14.95], [4.39, 4.39, 14.93], [4.38, 4.37, 17.07], [2.93, 2.95, 16.92], [2.92, 5.85, 6.63], [4.38, 7.31, 6.55], [4.38, 7.31, 8.71], [2.92, 5.85, 8.71], [2.92, 5.85, 10.79], [4.39, 7.31, 10.79], [4.39, 7.31, 12.88], [2.93, 5.85, 12.85], [2.93, 5.86, 14.96], [4.38, 7.31, 14.93], [4.38, 7.31, 17.06], [2.93, 5.85, 16.93], [2.92, 8.77, 6.63], [4.38, 10.23, 6.55], [4.38, 10.23, 8.71], [2.92, 8.77, 8.71], [2.92, 8.77, 10.79], [4.39, 10.23, 10.79], [4.38, 10.23, 12.88], [2.92, 8.77, 12.86], [2.92, 8.78, 14.98], [4.38, 10.23, 14.96], [4.41, 10.24, 17.13], [2.93, 8.77, 16.96], [5.85, 0.0, 6.63], [7.3, 1.46, 6.55], [7.31, 1.46, 8.71], [5.85, 11.69, 8.71], [5.85, 0.0, 10.79], [7.31, 1.46, 10.79], [7.31, 1.45, 12.88], [5.84, 11.69, 12.85], [5.85, 0.0, 14.96], [7.31, 1.45, 14.93], [7.31, 1.46, 17.15], [5.84, 0.0, 16.9], [5.85, 2.93, 6.63], [7.3, 4.39, 6.55], [7.31, 4.38, 8.71], [5.85, 2.92, 8.71], [5.85, 2.92, 10.79], [7.31, 4.39, 10.79], [7.31, 4.39, 12.87], [5.85, 2.92, 12.85], [5.85, 2.91, 14.96], [7.31, 4.39, 14.92], [7.36, 4.34, 17.03], [5.85, 2.91, 16.9], [5.85, 5.85, 6.63], [7.3, 7.31, 6.55], [7.31, 7.31, 8.71], [5.85, 5.85, 8.71], [5.85, 5.85, 10.79], [7.31, 7.31, 10.79], [7.31, 7.31, 12.88], [5.85, 5.85, 12.85], [5.86, 5.85, 14.96], [7.31, 7.3, 14.95], [7.31, 7.29, 17.18], [5.86, 5.84, 16.9], [5.85, 8.77, 6.63], [7.3, 10.23, 6.55], [7.31, 10.23, 8.71], [5.85, 8.77, 8.71], [5.85, 8.77, 10.79], [7.31, 10.23, 10.79], [7.31, 10.23, 12.88], [5.85, 8.77, 12.86], [5.85, 8.76, 14.98], [7.31, 10.23, 14.92], [7.26, 10.21, 17.04], [5.85, 8.76, 16.93], [5.17, 2.06, 31.85], [5.51, 11.21, 31.61], [7.49, 1.18, 30.91], [7.17, 8.92, 30.89], [3.28, 2.68, 30.31], [3.36, 11.49, 30.01], [6.27, 10.77, 29.18], [5.35, 1.43, 29.21], [8.28, 0.54, 28.58], [2.46, 1.56, 28.18], [4.55, 3.14, 27.52], [4.27, 10.94, 27.55], [6.26, 0.79, 26.79], [6.25, 9.56, 26.55], [3.35, 1.01, 25.81], [8.29, 11.18, 25.83], [5.34, 2.52, 25.16], [5.37, 11.33, 24.71], [7.47, 1.22, 24.14], [7.22, 8.98, 24.17], [3.37, 2.76, 23.39], [3.35, 11.48, 23.08], [6.28, 10.84, 22.45], [5.38, 1.49, 22.28], [8.21, 0.69, 21.8], [2.44, 1.52, 21.4], [4.55, 3.13, 20.54], [4.3, 10.83, 20.69], [6.22, 0.83, 19.91], [6.27, 9.65, 19.77], [3.12, 0.65, 19.15], [8.33, 11.31, 19.22], [8.1, 5.96, 31.85], [8.43, 3.42, 31.61], [1.65, 5.08, 30.91], [1.33, 1.12, 30.89], [6.2, 6.58, 30.31], [6.28, 3.7, 30.01], [0.43, 2.97, 29.18], [8.27, 5.33, 29.21], [2.43, 4.44, 28.58], [5.39, 5.46, 28.18], [7.47, 7.04, 27.52], [7.19, 3.14, 27.55], [0.41, 4.69, 26.79], [0.4, 1.77, 26.55], [6.28, 4.91, 25.81], [2.44, 3.38, 25.83], [8.27, 6.42, 25.16], [8.29, 3.53, 24.71], [1.66, 5.1, 24.08], [1.37, 1.2, 24.13], [6.29, 6.6, 23.45], [6.26, 3.69, 23.11], [0.47, 2.98, 22.43], [8.26, 5.27, 22.29], [2.4, 4.52, 21.69], [5.34, 5.33, 21.43], [7.44, 7.06, 20.76], [7.08, 3.24, 19.9], [0.4, 4.68, 19.88], [0.39, 1.84, 19.8], [5.99, 5.35, 19.06], [2.5, 3.13, 19.15], [2.25, 9.86, 31.85], [2.59, 7.31, 31.61], [4.57, 8.98, 30.91], [4.25, 5.02, 30.89], [0.35, 10.47, 30.31], [0.44, 7.59, 30.01], [3.35, 6.87, 29.18], [2.42, 9.23, 29.21], [5.35, 8.33, 28.58], [8.31, 9.36, 28.18], [1.63, 10.94, 27.52], [1.35, 7.04, 27.55], [3.33, 8.59, 26.79], [3.32, 5.67, 26.55], [0.43, 8.81, 25.81], [5.36, 7.28, 25.83], [2.42, 10.31, 25.16], [2.45, 7.43, 24.71], [4.51, 9.0, 24.15], [4.27, 5.11, 24.12], [0.41, 10.54, 23.46], [0.45, 7.57, 23.07], [3.37, 6.89, 22.26], [2.43, 9.19, 22.31], [5.52, 8.47, 21.97], [8.26, 9.35, 21.43], [1.46, 10.93, 20.82], [1.27, 7.06, 20.43], [2.98, 8.84, 19.6], [3.15, 5.58, 19.53], [0.13, 8.86, 19.08], [4.99, 7.47, 19.75]], "relaxed_positions_A": [[8.77, 0.0, 6.63], [1.46, 1.46, 6.55], [1.46, 1.46, 8.71], [8.77, 11.69, 8.71], [0.0, 0.0, 10.79], [1.46, 1.46, 10.79], [1.47, 1.45, 12.89], [0.0, 11.69, 12.87], [8.77, 11.69, 15.02], [1.48, 1.45, 14.96], [1.42, 1.51, 17.14], [0.03, 11.69, 16.97], [8.77, 2.93, 6.63], [1.46, 4.39, 6.55], [1.46, 4.38, 8.71], [8.77, 2.92, 8.71], [0.0, 2.92, 10.79], [1.46, 4.39, 10.79], [1.46, 4.4, 12.89], [0.0, 2.92, 12.87], [8.77, 2.92, 14.97], [1.47, 4.41, 14.96], [1.45, 4.42, 17.15], [8.77, 2.93, 16.88], [8.77, 5.85, 6.63], [1.46, 7.31, 6.55], [1.46, 7.31, 8.71], [8.77, 5.85, 8.71], [0.0, 5.85, 10.79], [1.46, 7.31, 10.79], [1.46, 7.31, 12.88], [0.0, 5.85, 12.86], [0.0, 5.88, 15.03], [1.47, 7.32, 14.98], [1.48, 7.29, 17.28], [-0.0, 5.86, 17.0], [8.77, 8.77, 6.63], [1.46, 10.23, 6.55], [1.46, 10.23, 8.71], [8.77, 8.77, 8.71], [0.0, 8.77, 10.79], [1.46, 10.23, 10.79], [1.47, 10.23, 12.89], [0.0, 8.77, 12.87], [0.01, 8.75, 15.02], [1.47, 10.23, 14.99], [1.5, 10.24, 17.23], [8.77, 8.74, 16.95], [2.92, 0.0, 6.63], [4.38, 1.46, 6.55], [4.38, 1.46, 8.71], [2.92, 11.69, 8.71], [2.92, 0.0, 10.79], [4.39, 1.46, 10.79], [4.39, 1.46, 12.89], [2.93, 11.69, 12.86], [2.94, -0.01, 15.03], [4.38, 1.45, 14.96], [4.46, 1.47, 17.11], [2.94, 11.68, 17.01], [2.92, 2.93, 6.63], [4.38, 4.39, 6.55], [4.38, 4.38, 8.71], [2.92, 2.92, 8.71], [2.92, 2.92, 10.79], [4.39, 4.39, 10.79], [4.39, 4.39, 12.89], [2.92, 2.93, 12.87], [2.92, 2.93, 14.98], [4.39, 4.4, 14.97], [4.38, 4.36, 17.12], [2.95, 2.94, 16.92], [2.92, 5.85, 6.63], [4.38, 7.31, 6.55], [4.38, 7.31, 8.71], [2.92, 5.85, 8.71], [2.92, 5.85, 10.79], [4.39, 7.31, 10.79], [4.39, 7.31, 12.89], [2.93, 5.85, 12.86], [2.92, 5.87, 15.0], [4.39, 7.31, 14.96], [4.37, 7.31, 17.21], [2.93, 5.87, 16.97], [2.92, 8.77, 6.63], [4.38, 10.23, 6.55], [4.38, 10.23, 8.71], [2.92, 8.77, 8.71], [2.92, 8.77, 10.79], [4.39, 10.23, 10.79], [4.38, 10.23, 12.89], [2.92, 8.77, 12.86], [2.93, 8.78, 15.03], [4.38, 10.23, 14.98], [4.42, 10.24, 17.33], [2.94, 8.78, 17.0], [5.85, 0.0, 6.63], [7.3, 1.46, 6.55], [7.31, 1.46, 8.71], [5.85, 11.69, 8.71], [5.85, 0.0, 10.79], [7.31, 1.46, 10.79], [7.31, 1.46, 12.89], [5.85, 11.69, 12.86], [5.85, -0.02, 14.99], [7.31, 1.45, 14.96], [7.32, 1.45, 17.24], [5.85, -0.0, 16.93], [5.85, 2.93, 6.63], [7.3, 4.39, 6.55], [7.31, 4.38, 8.71], [5.85, 2.92, 8.71], [5.85, 2.92, 10.79], [7.31, 4.39, 10.79], [7.31, 4.39, 12.89], [5.85, 2.92, 12.87], [5.87, 2.91, 14.99], [7.31, 4.39, 14.96], [7.37, 4.34, 17.12], [5.86, 2.91, 16.95], [5.85, 5.85, 6.63], [7.3, 7.31, 6.55], [7.31, 7.31, 8.71], [5.85, 5.85, 8.71], [5.85, 5.85, 10.79], [7.31, 7.31, 10.79], [7.31, 7.31, 12.88], [5.85, 5.85, 12.86], [5.87, 5.86, 15.0], [7.32, 7.3, 14.97], [7.3, 7.29, 17.35], [5.86, 5.85, 16.94], [5.85, 8.77, 6.63], [7.3, 10.23, 6.55], [7.31, 10.23, 8.71], [5.85, 8.77, 8.71], [5.85, 8.77, 10.79], [7.31, 10.23, 10.79], [7.31, 10.23, 12.89], [5.85, 8.77, 12.86], [5.85, 8.75, 15.02], [7.32, 10.22, 14.96], [7.26, 10.22, 17.13], [5.86, 8.75, 16.96], [5.15, 2.09, 31.9], [5.48, 11.24, 31.66], [7.46, 1.21, 30.96], [7.14, 8.94, 30.93], [3.25, 2.71, 30.35], [3.33, 11.52, 30.06], [6.24, 10.79, 29.22], [5.32, 1.46, 29.25], [8.25, 0.57, 28.63], [2.44, 1.59, 28.22], [4.52, 3.17, 27.56], [4.24, 10.96, 27.59], [6.23, 0.82, 26.84], [6.22, 9.59, 26.6], [3.32, 1.04, 25.85], [8.26, 11.21, 25.87], [5.32, 2.55, 25.2], [5.34, 11.36, 24.76], [7.46, 1.24, 24.19], [7.19, 8.99, 24.22], [3.33, 2.75, 23.42], [3.31, 11.5, 23.12], [6.24, 10.86, 22.46], [5.33, 1.49, 22.33], [8.23, 0.68, 21.89], [2.37, 1.52, 21.45], [4.52, 3.12, 20.6], [4.24, 10.83, 20.71], [6.1, 0.8, 19.84], [6.21, 9.62, 19.8], [3.08, 0.68, 19.15], [8.23, 11.29, 19.38], [8.07, 5.99, 31.9], [8.41, 3.45, 31.66], [1.62, 5.11, 30.96], [1.3, 1.15, 30.93], [6.17, 6.61, 30.35], [6.25, 3.72, 30.06], [0.4, 3.0, 29.22], [8.24, 5.36, 29.25], [2.4, 4.46, 28.63], [5.36, 5.49, 28.22], [7.44, 7.07, 27.56], [7.16, 3.17, 27.59], [0.38, 4.72, 26.84], [0.37, 1.8, 26.6], [6.25, 4.94, 25.85], [2.41, 3.41, 25.87], [8.24, 6.44, 25.2], [8.27, 3.56, 24.76], [1.66, 5.12, 24.12], [1.34, 1.22, 24.19], [6.25, 6.59, 23.47], [6.21, 3.7, 23.15], [0.41, 3.01, 22.46], [8.2, 5.29, 22.35], [2.37, 4.52, 21.76], [5.3, 5.33, 21.46], [7.42, 7.06, 20.72], [7.0, 3.23, 19.99], [0.34, 4.67, 19.93], [0.33, 1.83, 19.84], [5.94, 5.36, 19.06], [2.41, 3.16, 19.29], [2.22, 9.89, 31.9], [2.56, 7.34, 31.66], [4.54, 9.01, 30.96], [4.22, 5.05, 30.93], [0.33, 10.5, 30.35], [0.41, 7.62, 30.06], [3.32, 6.9, 29.22], [2.4, 9.25, 29.25], [5.33, 8.36, 28.63], [8.28, 9.38, 28.22], [1.6, 10.97, 27.56], [1.32, 7.07, 27.59], [3.31, 8.62, 26.84], [3.3, 5.7, 26.6], [0.4, 8.83, 25.85], [5.33, 7.31, 25.87], [2.39, 10.34, 25.2], [2.42, 7.46, 24.76], [4.52, 9.02, 24.2], [4.25, 5.12, 24.17], [0.38, 10.53, 23.48], [0.4, 7.56, 23.11], [3.33, 6.94, 22.27], [2.37, 9.22, 22.42], [5.51, 8.48, 22.03], [8.23, 9.33, 21.47], [1.49, 10.9, 20.82], [1.24, 7.08, 20.52], [2.95, 8.83, 19.5], [3.09, 5.6, 19.56], [0.1, 8.87, 19.09], [4.9, 7.45, 19.85]], "largest_force_eV_per_A": 0.053}, "notes_on_the_results": {"known_limit": "Under TiAlN₂(001), the ordered cell's planes have unlike shares of its two mixed elements, where a random alloy's are alike. So the bare levels and the values there belong to that ordering and ending, and needn't be the alloy's."}, "run_times": ["structure search with the learned potential PET-MAD and D3 (240 atoms): 510 s on 16 vCPUs (AMD EPYC).", "r²SCAN+rVV10 relaxation of a slab in our DFT code, 7 runs (96 to 240 atoms): 127 to 952 s each on 16 vCPUs (AMD EPYC, Intel Xeon).", "r²SCAN+rVV10 single point of a slab in our DFT code, 3 runs (240 atoms): 330 to 433 s each on 60 vCPUs (AMD EPYC).", "r²SCAN+rVV10 single point of a slab in our DFT code, 4 runs (96 to 144 atoms): 105 to 183 s each on 16 vCPUs (AMD EPYC, Intel Xeon)."]}